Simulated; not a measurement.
{"property": "migration barrier of a dopant or an impurity", "host": "TiO2", "host_structure": "rutile", "guest": "Pd", "defect": "interstitial Pd", "charge": 2, "unpaired_electrons": 0, "choice_of_charge": "A rough first look in r²SCAN tried the charges +2, +1 and 0. This one was taken as the lowest of those over part of the gap. It needn't be the stable one at a given Fermi level.", "definition": "The highest point of the lowest path that was found on which the guest can travel without end in at least one direction, counted from the defect's lowest form (a form is a relaxed local minimum), at a fixed charge and spin. As for diffusion in equilibrium, the path needn't pass through that form, though a guest that starts there has to get out of it first. The guest may take a host atom's site while that atom stays beside it (within 3.3 Å for the lowest form, unless the path has a lower one, and about 4.5 Å on the way, or 0.3 Å more in the larger cell). It leaves out the energy to form the defect, and any trapping at others.", "method": "Plane-wave PAW DFT in our DFT code, on the host's r²SCAN lattice, with the supercell fixed and all atoms free. Forms were relaxed from many starts and joined by climbing-image elastic bands, in r²SCAN at 420 eV, in 72 sites with one mean-value k-point. The search then went on from its low forms and hops in 270 sites with one mean-value k-point. In all it took 89 relaxations and 75 bands in r²SCAN. r²SCAN's barrier is from single points on the deciding structures, at 520 eV with 2×2×2 k-points. HSE06's adds to each of those the change from r²SCAN to HSE06 in the 72-site cell, where both relaxed the forms and the bands. HSE06 had no search of its own. The barrier has no spin polarisation. Single points at 420 eV, with the searches' k-points, then tested the lowest form and the highest saddle against r²SCAN's triplet and, if that lay under 2.5 eV above, against a start with opposite spins. Warnings about magnetism can come from those. A charged cell has a uniform background, and no correction, which would nearly cancel in a barrier. There is no zero-point, thermal, spin–orbit or added dispersion term.", "known_errors": "Against measured barriers of interstitials, r²SCAN missed 13 in covalent semiconductors, mostly silicon, by 0.11 eV on average (at worst 0.75 too low); 5 of H, Li and He in TiO₂, SnO₂ and In₂O₃ by 0.42 eV on average (at worst 1.15 too low); and 10 loosely measured ones, most in nitrides, by 0.43 eV on average (at worst 1.15 too low). HSE06 did about as well. None was of a halogen or in HfO₂, ZrO₂ or Al₂O₃, and a measured barrier can include trapping or be along a harder direction. The search can miss a lower form or path. A second one, with other random starts and twice the effort, moved 3 of 97 barriers by over 0.1 eV. VASP, on the same structures, came within 0.02 eV of 18 r²SCAN barriers of closed-shell defects in hosts with a gap, on average, and 0.11 at worst.", "migration_barrier_eV": {"r2SCAN": 0.85, "HSE06": 0.86}, "r2SCAN_barrier_is_for_travel": "along [0 0 1]", "directions": {"about": "These are r²SCAN's as relaxed, and those by extent count from form A. Directions and planes are in the conventional cell, and stand for their equivalents, which together may span more dimensions than one path does. All but the lowest had a lighter search, and so are upper bounds.", "r2SCAN_barriers_by_extent_of_travel_eV": {"along [0 0 1]": 0.85, "in all three dimensions": 1.38}}, "path": {"about": "Structures and energies here are r²SCAN's as relaxed, before the final single points, and energies count from form A. A letter stands for all of a form's copies by symmetry, and a hop may be taken either way. Up to five of the lowest forms are listed, with those on the path. Other atoms than those named may lie well off their sites.", "forms": {"A": {"r2SCAN_energy_eV": 0.0, "is": "Pd between the sites. Nearest to the guest are 4 O at 1.94 to 2.06 Å and 2 O at 2.41 Å."}, "B": {"r2SCAN_energy_eV": 0.5, "is": "Pd 1.0 Å from a site of Ti, with a displaced Ti atom 2.8 Å from it. Nearest to the guest are 4 O at 1.92 to 2.24 Å."}, "C": {"r2SCAN_energy_eV": 0.68, "is": "Pd between the sites. Nearest to the guest are 4 O at 1.94 to 2.10 Å and 1 O at 2.35 Å."}, "D": {"r2SCAN_energy_eV": 0.75, "is": "Pd on a site of Ti, with a displaced Ti atom 2.6 Å from it. Nearest to the guest are 5 O at 2.02 to 2.17 Å and 1 O at 2.38 Å."}, "E": {"r2SCAN_energy_eV": 1.05, "is": "Pd on a site of Ti, with a displaced Ti atom 2.4 Å from it. Nearest to the guest are 5 O at 2.01 to 2.10 Å, 1 Ti at 2.40 Å and 1 O at 2.41 Å."}}, "hops": [{"hop": 1, "between": ["A", "A"], "largest_moves": "Pd by 1.5 Å", "r2SCAN_energies_along_it_eV": [0.0, 0.27, 0.85, 0.32, 0.0], "is_the_highest": true}], "a_sequence_of_hops_that_repeats": [1], "at_the_highest_saddle": "Nearest to the guest are 4 O at 2.00 Å."}, "r2SCAN_as_relaxed_by_sites_in_the_supercell_eV": {"72": 0.89, "270": 0.85, "72, for the larger cell's form and saddle": 0.88}, "structures": {"about": "The cells are the host's r²SCAN ones. The atoms are those within 4.5 Å of the guest, in Å from it, as r²SCAN relaxed them. The saddle needn't lie beside the lowest form.", "space_group": "P4_2/mnm (136)", "conventional_cell_ang": [[4.597, 0.0, 0.0], [0.0, 4.597, 0.0], [0.0, 0.0, 2.953]], "supercell_ang": [[13.791, 0.0, 0.0], [0.0, 13.791, 0.0], [0.0, 0.0, 14.767]], "lowest_form": ["Pd 0.00 0.00 0.00", "O 1.09 1.61 0.01", "O -1.09 -1.61 -0.01", "O 1.33 -0.83 1.33", "O -1.33 0.83 -1.33", "O -1.55 1.01 1.55", "O 1.54 -1.01 -1.56", "Ti -2.64 -0.02 0.01", "Ti 2.65 0.02 -0.01", "Ti -0.02 2.44 1.51", "Ti 0.02 -2.44 -1.51", "Ti -0.03 -2.47 1.51", "Ti 0.03 2.47 -1.52", "O -0.91 3.20 0.00", "O 0.91 -3.20 0.00", "O 0.88 1.40 2.92", "O -0.89 -1.40 2.92", "O -0.88 -1.40 -2.93", "O 0.89 1.40 -2.92", "Ti -2.25 0.05 2.93", "Ti 2.25 -0.04 -2.94", "O 3.27 0.87 1.51", "O -3.27 -0.87 -1.52", "O -3.25 -0.89 1.53", "O 3.25 0.89 -1.53", "Ti 2.25 0.04 2.98", "Ti -2.25 -0.04 -2.98", "O -3.78 1.41 0.00", "O 3.78 -1.41 0.00", "O 1.38 3.76 1.49", "O -1.38 -3.76 -1.49", "O -1.39 -3.76 1.49", "O 1.39 3.76 -1.49", "O 0.90 -3.20 2.96", "O -0.90 3.20 -2.96", "O -0.88 3.24 2.98", "O 0.88 -3.24 -2.99"], "highest_saddle": ["Pd 0.00 0.00 0.00", "O -1.58 1.05 0.63", "O 1.58 -1.05 0.63", "O 1.05 1.58 -0.63", "O -1.05 -1.58 -0.63", "Ti 0.02 2.58 0.74", "Ti 2.58 -0.01 -0.74", "Ti -0.02 -2.58 0.74", "Ti -2.58 0.01 -0.74", "O 1.41 -0.89 -2.18", "O -1.41 0.90 -2.18", "O 0.89 1.41 2.18", "O -0.89 -1.41 2.19", "Ti 2.39 0.00 2.26", "Ti -2.39 0.00 2.26", "Ti 0.00 2.39 -2.26", "Ti 0.00 -2.39 -2.26", "O 0.89 -3.24 -0.77", "O -3.25 -0.89 0.77", "O -0.89 3.25 -0.77", "O 3.25 0.89 0.77", "O 0.89 1.40 -3.67", "O -1.40 0.89 3.67", "O -0.89 -1.40 -3.67", "O 1.40 -0.89 3.67", "O 0.89 -3.24 2.27", "O -3.24 -0.89 -2.27", "O -0.89 3.24 2.27", "O 3.24 0.89 -2.27", "O 3.82 -1.39 -0.76", "O -1.39 -3.82 0.76", "O 1.39 3.82 0.76", "O -3.82 1.39 -0.76", "Ti -2.21 0.03 -3.65", "Ti 2.21 -0.03 -3.65", "Ti 0.03 2.21 3.65", "Ti -0.03 -2.21 3.65"]}, "warnings_in_any_run_including_those_set_aside": {"cutoff_below_recommended": "The cutoff of 420 eV is below the recommended 500 eV.", "changed_orbitals": "An atom's p, d or f electrons moved to other orbitals or atoms between two SCF runs.", "neb_electronic_states": "The barrier may be based on energies from two different electronic states.", "neb_end_point": "The last end point has a residual force of 0.0814 eV/Å, so the barrier from this end point is underestimated.", "barrier_in_doubt": "The path is highest at an end point, so it has no barrier, to the accuracy of force_tolerance.", "lost_moment": "An atom or the cell lost its initial magnetic moment."}, "run_times": ["a first look at one charge, with several r²SCAN relaxations side by side, in our DFT code (73 atoms): 182 s on 16 vCPUs (AMD EPYC).", "a stretch of the search, which is many r²SCAN relaxations and elastic bands, in our DFT code, 4 runs (73 to 271 atoms): 227 to 7,765 s each on 16 vCPUs (AMD EPYC).", "r²SCAN single point, in our DFT code, 2 runs (73 atoms): 14 to 25 s each on 16 vCPUs (AMD EPYC).", "r²SCAN single point, at the higher cutoff and on the finer mesh, in our DFT code, 2 runs (271 atoms): 391 to 398 s each on 16 vCPUs (AMD EPYC).", "relaxations in r²SCAN and then in HSE06, in our DFT code (73 atoms): 65 s on 16 vCPUs (AMD EPYC).", "elastic bands in r²SCAN and then in HSE06, with their ends' relaxations, in our DFT code (73 atoms): 335 s on 16 vCPUs (AMD EPYC).", "HSE06 single point, in our DFT code (73 atoms): 39 s on 16 vCPUs (AMD EPYC).", "r²SCAN single points that test a closed shell against spin-polarised states, in our DFT code (271 atoms): 893 s on 16 vCPUs (AMD EPYC).", "r²SCAN and HSE06 single points that test a closed shell against spin-polarised states, in our DFT code, 2 runs (73 atoms): 245 to 290 s each on 16 vCPUs (AMD EPYC)."]}